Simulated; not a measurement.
{"formula": "CaPdPtAl5", "space_group": "Imm2", "property": "Bader charges", "method": {"name": "r²SCAN, with Bader's analysis of the density", "program": "our DFT code", "known_error": "In our tests on over 100 crystals, our DFT code's and VASP's mean charges of an element differed by 0.01 e in the median, and by about 0.3 e at most, in perchlorates, where our DFT code's match a calculation with all the electrons."}, "notes": ["Sites are numbered by element in the order of the structure's list, and are given only where an element's atoms differ by 0.05 e or more.", "A Bader charge is not an oxidation state: in a salt it's usually smaller, and in an alloy it also counts how the atoms share the space.", "Our own script averages the atoms' charges, and gives any maximum of the density on a bond between two like atoms of a non-metal or metalloid to those atoms.", "Electrons between the atoms, as in an electride, count as an atom's unless the density has a maximum there.", "The values leave out spin–orbit coupling."], "values": {"mean_charges_e": {"Ca": 1.42, "Pd": -3.58, "Pt": -4.24, "Al": 1.28}, "charges_of_unlike_sites_e": {"Al1": 1.37, "Al2": 1.3, "Al3": 1.22}, "mean_basin_volumes_Å3": {"Ca": 14.4, "Pd": 34.9, "Pt": 38.8, "Al": 11.5}}, "structure": {"cell": {"a": 4.014, "b": 7.376, "c": 9.839}, "sites": [["Ca", "2a", 0, 0, 0], ["Pd", "2b", 0, 0.5, 0.243], ["Pt", "2b", 0, 0.5, 0.7539], ["Al", "2b", 0, 0.5, -0.0006], ["Al", "4d", 0, 0.1885, 0.3444], ["Al", "4d", 0, 0.1897, 0.6493]], "relaxed_in": "r²SCAN", "starting_structure": "a calculated one from the Open Quantum Materials Database"}, "ground_state": {"method": "r²SCAN", "program": "our DFT code", "energy_above_hull_meV_per_atom": 60, "magnetic_order": "none"}, "run_times": {"this_property": ["Our DFT code, r²SCAN single point with Bader charges (8 atoms, 576 k-points): 35 s on 4 vCPUs (AMD EPYC)."]}}